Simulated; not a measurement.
{"formula": "C4H6N4O", "space_group": "P2_1/c", "property": "orbital make-up of the electronic states", "method": {"name": "r²SCAN+rVV10, with Löwdin's projections of the states", "program": "our DFT code", "known_error": "In our tests on 61 crystals, our DFT code and VASP agreed within 0.05 eV on a centre and 1 point on a share nine times in ten, but another choice of orbitals often changes a share by 10 to 60% of itself, and typically moves a centre by 0.1 eV, or by 0.3 for an early metal's d and 0.7 for a metal's p."}, "notes": ["Our DFT code projects the states on free atoms' orbitals, made orthogonal by Löwdin's method, and our own script averages over energy, so counts and shares are approximate.", "A shell's centre is the mean energy of the middle 80% of its filled states, over all its element's atoms, and its marks are the means around their 10% and 90% points. Its count includes its share of the bonds, so a formally empty shell has one too.", "Energies are from the valence-band top, and states are counted down to −12 eV. A shell may have gaps between its marks, so its centre is a mean and needn't be a level. Weight in a distant band can pull a mark far out, and the centre too.", "The shares of the highest filled and the lowest empty state are means over any states that are degenerate with them. Those within 0.3 eV can differ, since a flatter band nearby can outweigh that state.", "The rest of the states lies in shells that aren't named, such as most elements' outer s, or in no orbital, as between the atoms.", "The remaining notes are on the crystal's structure and ground state.", "In a crystal of molecules, the gap in r²SCAN+rVV10 was typically 35 to 45% narrower than by G₀W₀ in our tests."], "caution": "Some of these results are doubtful; see the notes after them.", "structure": {"cell": {"a": 7.547, "b": 9.661, "c": 7.231, "beta": 113.1}, "sites": [["C", "4e", 0.0277, 0.2375, 0.1955], ["C", "4e", 0.2321, 0.6471, 0.0325], ["C", "4e", 0.247, 0.6044, 0.5183], ["C", "4e", 0.3333, 0.7307, 0.6016], ["H", "4e", 0.0038, 0.5251, 0.291], ["H", "4e", 0.2032, 0.0458, 0.6122], ["H", "4e", 0.2543, 0.1715, 0.9175], ["H", "4e", 0.2698, 0.1476, 0.3996], ["H", "4e", 0.4327, 0.5206, 0.2338], ["H", "4e", 0.4737, 0.7314, 0.7233], ["O", "4e", 0.3175, 0.0143, 0.0665], ["N", "4e", 0.0528, 0.6426, 0.8834], ["N", "4e", 0.0618, 0.6146, 0.3683], ["N", "4e", 0.2053, 0.2382, 0.3395], ["N", "4e", 0.3059, 0.5214, 0.1093]], "relaxed_in": "r²SCAN+rVV10", "starting_structure": "a measured one from the Crystallography Open Database"}, "values": {"filled_shells": {"C 2p": {"electrons_per_atom": 2.2, "centre_eV": -6.01, "lower_mark_eV": -10.0, "upper_mark_eV": -1.2}, "H 1s": {"electrons_per_atom": 0.5, "centre_eV": -7.52, "lower_mark_eV": -10.1, "upper_mark_eV": -4.9}, "O 2p": {"electrons_per_atom": 4.7, "centre_eV": -3.4, "lower_mark_eV": -7.1, "upper_mark_eV": -1.1}, "N 2p": {"electrons_per_atom": 3.8, "centre_eV": -5.34, "lower_mark_eV": -10.1, "upper_mark_eV": -1.3}}, "shares_within_0.3_eV_of_the_valence_band_top_percent": {"C 2p": 52, "N 2p": 29, "O 2p": 17, "the rest": 2}, "shares_within_0.3_eV_of_the_conduction_band_bottom_percent": {"C 2p": 60, "N 2p": 24, "O 2p": 6, "H 1s": 3, "the rest": 7}, "shares_of_the_highest_filled_state_percent": {"C 2p": 51, "N 2p": 30, "O 2p": 17, "the rest": 2}, "shares_of_the_lowest_empty_state_percent": {"C 2p": 57, "N 2p": 23, "O 2p": 7, "H 1s": 5, "the rest": 8}}, "ground_state": {"method": "r²SCAN+rVV10", "program": "our DFT code", "energy_above_hull_meV_per_atom": 61, "magnetic_order": "none"}, "notes_on_the_results": {"notes": ["What a shell has below the lowest energy that is counted, as in the 2s bands of N, O and F, is left out, so its count can be short. That limit may run through a band here, so the marks and centres of C 2p, H 1s and N 2p may depend on it.", "The remaining notes are on the crystal's structure and ground state.", "Learned potentials relaxed some other structures of this formula and put them higher, and DFT didn't calculate them, so one may still be lower."]}, "run_times": {"this_property": ["Our DFT code, r²SCAN+rVV10 single point with density of states (60 atoms, 48 k-points, 432-point k-mesh for the density of states): 99 s on 16 vCPUs (AMD EPYC)."]}}